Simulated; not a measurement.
{"material": "amorphous B₀.₉Ti₀.₁O₁.₅₅ on GaP", "family": "amorphous insulators on silicon, germanium and other cubic channels", "design": {"channel": "GaP", "host": "B", "guest": "Ti", "share": 0.1, "nitrogen": 0}, "what": "one periodic stack of amorphous B₀.₉Ti₀.₁O₁.₅₅ and GaP(001), with two interfaces", "formula": "Ga48Ti6B52O102P40", "method": "A stack is periodic, with two abrupt interfaces on GaP(001), and has no native oxide, interlayer, hydrogen or fixed charge. Both of the channel's faces end in Ga. The insulator has just enough extra anions to take the electrons of the faces' cut bonds. The insulator was melted and quenched between the faces by the learned potential PET-MAD, with every mass set to 25 u, under restraints that keep the channel whole, its back bonds free of anions, the anions apart and the film unpolarised. Then r²SCAN relaxed it for up to about eight steps at one k-point, with the channel's inner planes held, and lined up the two sides by the potentials at their atoms. The insulator's edges are medians over 6 cells of the glass alone, which PET-MAD quenched and r²SCAN relaxed. They are from PBE0 with 1/ε∞ of exact exchange, in one snapshot of PET-MAD's zero-point and 300 K vibrations. The channel's edges are HSE06's at r²SCAN's lattice, with the valence edge raised as spin–orbit coupling raises r²SCAN's. The code is our DFT code, but for the channel's lattice and spin–orbit shift and the glass's ε∞, which are VASP's.", "check_against_measurements": {"summary": "This method failed its check, against internal photoemission from one group on 12 channels and photoemission from seven groups on silicon. Between channels, a change in the insulator's conduction edge over the channel's valence edge was 0.68 eV off (root mean square), where 0.5 was allowed and predicting no change gives 0.70. A change of insulator was 0.69 eV off for electrons, against 0.64, and 0.87 for holes, against 0.92. Without silica, both were about twice as far off as predicting no change. Against internal photoemission, the conduction edges of insulators other than silica lay 0.5 eV too low on silicon, on average, and 0.5 eV too high on germanium. Barriers for holes were 0.7 eV too high on average, and Al₂O₃'s and HfO₂'s on silicon 0.9 to 2.3 eV too high. Nine of the alloy channels weren't compared, SiGe among them. The channel's gap, which the barrier for electrons subtracts, is unchecked, as are the density, the permittivity and the bonds.", "properties": {}}, "caveats": ["The potential feels no long-range field, and it sets where the ions near the interface end up, and so the interface's dipole. Melting eight pairs again in r²SCAN moved their mean barriers by up to 0.7 eV, and the standard errors leave that out.", "A stack has a gap if r²SCAN gives it over 0.3 eV at its one k-point. The others are averaged in, and the mean is unsound if they are the majority.", "By our own rule, a cell is partly crystallised if its cations' strongest Bragg peak is over half a perfect crystal's. Glassy ones have 0.15 to 0.4 of it, and some lie between.", "The hybrid's gaps of these glasses can miss those of real films by about 2 eV either way. Silica's is 9.9 eV against a measured 8.9 (Afanas'ev and Stesmans, 2000)."], "this_stack": {"electron_barrier_ev": 0.736, "hole_barrier_ev": 5.697, "r2scan_gap_at_one_k_point_ev": 0.287}, "mean_of_all_stacks": {"electron_barrier_ev": 2.242, "hole_barrier_ev": 4.193, "percent_with_a_gap": 90.0}, "partly_crystallised": false, "strongest_bragg_peak_of_the_cations": 0.097, "mean_atom_of_the_channel_faces": {"bonds_to_insulator_anions": 1.938, "bonds_to_insulator_cations": 0.0, "bonds_along_the_face": 0.0, "share_with_under_four_bonds": 0.125}, "largest_force_left_ev_angstrom": 0.162, "quench_ps": 13.8, "structure_from_learned_potential": {"lattice_angstrom": [[10.9, 0.0, 0.0], [0.0, 10.9, 0.0], [0.0, 0.0, 33.22]], "sites_fractional": [["Ga", 0.005, 0.0094, 0.4107], ["Ga", 0.2476, 0.2181, 0.4051], ["Ga", 0.0226, 0.5172, 0.3957], ["Ga", 0.2658, 0.7731, 0.3966], ["Ga", 0.543, 0.972, 0.4193], ["Ga", 0.7154, 0.2227, 0.4141], ["Ga", 0.524, 0.5219, 0.4063], ["Ga", 0.7305, 0.7438, 0.4198], ["P", 0.1348, 0.3641, 0.3675], ["P", 0.3901, 0.1096, 0.3702], ["P", 0.1174, 0.884, 0.3659], ["P", 0.383, 0.6278, 0.3652], ["P", 0.6251, 0.37, 0.3695], ["P", 0.87, 0.1271, 0.3717], ["P", 0.6401, 0.8675, 0.3677], ["P", 0.8666, 0.6256, 0.3689], ["Ga", 0.9953, 0.2464, 0.3284], ["Ga", 0.2542, 0.0067, 0.3274], ["Ga", 0.9955, 0.7469, 0.3276], ["Ga", 0.2537, 0.5003, 0.3269], ["Ga", 0.4975, 0.2484, 0.3294], ["Ga", 0.7541, 0.0019, 0.3285], ["Ga", 0.5072, 0.7551, 0.3267], ["Ga", 0.7493, 0.4949, 0.3285], ["P", 0.125, 0.125, 0.2871], ["P", 0.375, 0.375, 0.2871], ["P", 0.125, 0.625, 0.2871], ["P", 0.375, 0.875, 0.2871], ["P", 0.625, 0.125, 0.2871], ["P", 0.875, 0.375, 0.2871], ["P", 0.625, 0.625, 0.2871], ["P", 0.875, 0.875, 0.2871], ["Ga", 0.0, 0.0, 0.2461], ["Ga", 0.25, 0.25, 0.2461], ["Ga", 0.0, 0.5, 0.2461], ["Ga", 0.25, 0.75, 0.2461], ["Ga", 0.5, 0.0, 0.2461], ["Ga", 0.75, 0.25, 0.2461], ["Ga", 0.5, 0.5, 0.2461], ["Ga", 0.75, 0.75, 0.2461], ["P", 0.125, 0.375, 0.2051], ["P", 0.375, 0.125, 0.2051], ["P", 0.125, 0.875, 0.2051], ["P", 0.375, 0.625, 0.2051], ["P", 0.625, 0.375, 0.2051], ["P", 0.875, 0.125, 0.2051], ["P", 0.625, 0.875, 0.2051], ["P", 0.875, 0.625, 0.2051], ["Ga", 0.0, 0.25, 0.1641], ["Ga", 0.25, 0.0, 0.1641], ["Ga", 0.0, 0.75, 0.1641], ["Ga", 0.25, 0.5, 0.1641], ["Ga", 0.5, 0.25, 0.1641], ["Ga", 0.75, 0.0, 0.1641], ["Ga", 0.5, 0.75, 0.1641], ["Ga", 0.75, 0.5, 0.1641], ["P", 0.125, 0.125, 0.123], ["P", 0.375, 0.375, 0.123], ["P", 0.125, 0.625, 0.123], ["P", 0.375, 0.875, 0.123], ["P", 0.625, 0.125, 0.123], ["P", 0.875, 0.375, 0.123], ["P", 0.625, 0.625, 0.123], ["P", 0.875, 0.875, 0.123], ["Ga", 0.0015, 0.9979, 0.0842], ["Ga", 0.2532, 0.2475, 0.0821], ["Ga", 0.006, 0.4948, 0.0808], ["Ga", 0.2549, 0.7452, 0.08], ["Ga", 0.501, 1.0, 0.0812], ["Ga", 0.7509, 0.2479, 0.0793], ["Ga", 0.5007, 0.5012, 0.0786], ["Ga", 0.7498, 0.7467, 0.0824], ["P", 0.1361, 0.3732, 0.0397], ["P", 0.3691, 0.1206, 0.0404], ["P", 0.1258, 0.876, 0.0428], ["P", 0.3879, 0.6362, 0.0347], ["P", 0.6182, 0.3674, 0.0343], ["P", 0.8843, 0.1192, 0.0434], ["P", 0.6325, 0.8763, 0.0431], ["P", 0.8736, 0.6153, 0.0396], ["Ga", 0.025, 0.2223, 0.0021], ["Ga", 0.2277, 0.0127, 0.9972], ["Ga", 0.9687, 0.7822, 0.009], ["Ga", 0.2724, 0.49, 0.999], ["Ga", 0.4776, 0.2422, 0.993], ["Ga", 0.7751, 0.9847, 0.0012], ["Ga", 0.5193, 0.7837, 0.9905], ["Ga", 0.7314, 0.5129, 0.9972], ["O", 0.7917, 0.2897, 0.4585], ["O", 0.4975, 0.4095, 0.6749], ["B", 0.3827, 0.7154, 0.7666], ["B", 0.398, 0.7003, 0.9017], ["O", 0.4031, 0.6144, 0.8718], ["B", 0.964, 0.888, 0.6797], ["O", 0.9817, 0.4075, 0.9201], ["O", 0.4625, 0.7981, 0.7505], ["B", 0.0168, 0.1777, 0.5297], ["O", 0.5496, 0.4442, 0.7747], ["B", 0.9583, 0.8514, 0.7524], ["O", 0.9013, 0.5832, 0.7207], ["O", 0.8436, 0.876, 0.6064], ["O", 0.8321, 0.6574, 0.6148], ["O", 0.304, 0.6601, 0.7406], ["O", 0.7179, 0.3612, 0.5691], ["B", 0.5665, 0.8485, 0.7661], ["B", 0.8973, 0.2594, 0.4757], ["O", 0.253, 0.4242, 0.9082], ["B", 0.9818, 0.5208, 0.9], ["O", 0.9998, 0.7909, 0.5047], ["O", 0.0128, 0.8902, 0.7173], ["O", 0.1183, 0.6104, 0.493], ["B", 0.0933, 0.8959, 0.8805], ["B", 0.0106, 0.5479, 0.7029], ["O", 0.9032, 0.3265, 0.6289], ["O", 0.0248, 0.8244, 0.7862], ["O", 0.4395, 0.7867, 0.4929], ["B", 0.9348, 0.8276, 0.4701], ["B", 0.0373, 0.6786, 0.5166], ["Ti", 0.0932, 0.1858, 0.7541], ["O", 0.1051, 0.1405, 0.5047], ["O", 0.0041, 0.4641, 0.6717], ["O", 0.8995, 0.3074, 0.9778], ["O", 0.5331, 0.3481, 0.6073], ["B", 0.9124, 0.3808, 0.666], ["B", 0.347, 0.0252, 0.6114], ["O", 0.1369, 0.0014, 0.8645], ["B", 0.7734, 0.8064, 0.7878], ["O", 0.2466, 0.4494, 0.7485], ["O", 0.0026, 0.6243, 0.5516], ["B", 0.3514, 0.3657, 0.9243], ["O", 0.2904, 0.8878, 0.9657], ["B", 0.3641, 0.8117, 0.4625], ["O", 0.3098, 0.7853, 0.902], ["O", 0.4171, 0.3302, 0.5018], ["O", 0.8295, 0.0928, 0.6041], ["O", 0.4259, 0.4578, 0.4454], ["O", 0.636, 0.6415, 0.9747], ["Ti", 0.8728, 0.2407, 0.585], ["O", 0.6581, 0.5919, 0.9036], ["O", 0.4527, 0.3313, 0.8232], ["B", 0.5685, 0.034, 0.9589], ["O", 0.6336, 0.7075, 0.5097], ["O", 0.8392, 0.7897, 0.8219], ["O", 0.3427, 0.1306, 0.5098], ["O", 0.8319, 0.8428, 0.7527], ["B", 0.8302, 0.2424, 0.7172], ["O", 0.4799, 0.686, 0.9333], ["O", 0.0201, 0.8181, 0.8588], ["O", 0.6743, 0.3162, 0.8165], ["O", 0.1222, 0.8682, 0.9198], ["B", 0.5181, 0.9498, 0.6496], ["Ti", 0.2601, 0.3729, 0.7976], ["O", 0.3296, 0.3894, 0.6293], ["B", 0.8674, 0.9882, 0.6237], ["B", 0.9732, 0.381, 0.8029], ["Ti", 0.1971, 0.3248, 0.6034], ["O", 0.7363, 0.411, 0.876], ["O", 0.1483, 0.2191, 0.6439], ["B", 0.8762, 0.771, 0.6267], ["B", 0.223, 0.5673, 0.7355], ["O", 0.1123, 0.4526, 0.5793], ["O", 0.8991, 0.2101, 0.516], ["O", 0.9496, 0.7774, 0.66], ["B", 0.5668, 0.7868, 0.4868], ["O", 0.3862, 0.8818, 0.429], ["B", 0.8696, 0.5299, 0.7563], ["B", 0.3098, 0.1305, 0.5493], ["O", 0.9643, 0.4819, 0.7786], ["O", 0.6344, 0.615, 0.4313], ["O", 0.3457, 0.9922, 0.8133], ["B", 0.1132, 0.1941, 0.4658], ["B", 0.4505, 0.384, 0.6374], ["B", 0.7118, 0.6347, 0.6228], ["O", 0.1294, 0.1134, 0.4305], ["Ti", 0.5919, 0.0828, 0.7195], ["O", 0.0947, 0.0623, 0.7839], ["O", 0.0312, 0.1964, 0.5703], ["O", 0.2789, 0.5122, 0.8243], ["O", 0.1302, 0.1269, 0.9749], ["B", 0.3199, 0.1649, 0.7301], ["O", 0.9492, 0.9446, 0.4569], ["B", 0.2103, 0.1304, 0.663], ["B", 0.4603, 0.4346, 0.4835], ["O", 0.5379, 0.5061, 0.5064], ["B", 0.18, 0.5193, 0.9212], ["O", 0.1916, 0.5683, 0.9582], ["O", 0.5938, 0.9684, 0.7568], ["B", 0.7897, 0.4492, 0.5475], ["B", 0.5976, 0.6346, 0.935], ["B", 0.7672, 0.3608, 0.8412], ["B", 0.7646, 0.5148, 0.9014], ["B", 0.5648, 0.3659, 0.8068], ["O", 0.8876, 0.3396, 0.8284], ["B", 0.353, 0.6107, 0.8344], ["O", 0.3068, 0.0274, 0.5724], ["O", 0.5415, 0.9116, 0.9558], ["O", 0.8676, 0.7412, 0.4512], ["O", 0.9415, 0.2045, 0.7314], ["O", 0.6207, 0.8588, 0.4585], ["B", 0.5293, 0.7274, 0.6567], ["B", 0.9639, 0.8123, 0.8229], ["B", 0.3897, 0.2904, 0.858], ["O", 0.3863, 0.6959, 0.8071], ["B", 0.5247, 0.5256, 0.6872], ["O", 0.2783, 0.2462, 0.8459], ["B", 0.6337, 0.4124, 0.5974], ["O", 0.5986, 0.1208, 0.4329], ["Ti", 0.2287, 0.076, 0.826], ["O", 0.6468, 0.7253, 0.6412], ["O", 0.876, 0.5754, 0.8895], ["O", 0.7527, 0.5174, 0.7697], ["B", 0.3356, 0.2436, 0.4911], ["O", 0.1367, 0.615, 0.4213], ["O", 0.4714, 0.6222, 0.6676], ["O", 0.2512, 0.75, 0.4566], ["O", 0.7475, 0.5361, 0.5238], ["O", 0.9124, 0.4259, 0.5544], ["O", 0.9298, 0.9947, 0.6598], ["O", 0.2795, 0.2416, 0.5666], ["O", 0.657, 0.5263, 0.6119], ["O", 0.2415, 0.2636, 0.4624], ["O", 0.2789, 0.2139, 0.7658], ["O", 0.3773, 0.3696, 0.9654], ["O", 0.0849, 0.3168, 0.7969], ["O", 0.0965, 0.5672, 0.8938], ["B", 0.6393, 0.5032, 0.7529], ["O", 0.6082, 0.0031, 0.6719], ["O", 0.4705, 0.8362, 0.6577], ["O", 0.8726, 0.869, 0.9778], ["B", 0.2421, 0.8497, 0.9307], ["O", 0.1199, 0.5945, 0.7139], ["O", 0.48, 0.1241, 0.9546], ["B", 0.892, 0.3848, 0.9476], ["O", 0.4694, 0.0127, 0.6176], ["O", 0.4345, 0.149, 0.7176], ["B", 0.0134, 0.5037, 0.5622], ["O", 0.2727, 0.0378, 0.645], ["O", 0.6851, 0.0753, 0.9668], ["O", 0.6114, 0.5483, 0.716], ["O", 0.4275, 0.3093, 0.8963], ["B", 0.1672, 0.652, 0.4587], ["O", 0.7229, 0.1844, 0.7248], ["O", 0.8273, 0.3483, 0.6942], ["O", 0.2136, 0.1382, 0.706], ["O", 0.0104, 0.2758, 0.4579], ["O", 0.6505, 0.7813, 0.7869], ["B", 0.6342, 0.5829, 0.5111], ["O", 0.7859, 0.4595, 0.9452]]}, "structure_after_r2scan": {"lattice_angstrom": [[10.9, 0.0, 0.0], [0.0, 10.9, 0.0], [0.0, 0.0, 33.22]], "sites_fractional": [["Ga", 0.0027, 0.0222, 0.413], ["Ga", 0.245, 0.2243, 0.4062], ["Ga", 0.0199, 0.5038, 0.4005], ["Ga", 0.2688, 0.7844, 0.3969], ["Ga", 0.5429, 0.9813, 0.4236], ["Ga", 0.7139, 0.2331, 0.4131], ["Ga", 0.5291, 0.5316, 0.4086], ["Ga", 0.7476, 0.7314, 0.4144], ["P", 0.1354, 0.3651, 0.3667], ["P", 0.3888, 0.1111, 0.3727], ["P", 0.113, 0.8891, 0.3683], ["P", 0.381, 0.6312, 0.3675], ["P", 0.6218, 0.3777, 0.3696], ["P", 0.8678, 0.1321, 0.3721], ["P", 0.6382, 0.8697, 0.3716], ["P", 0.8728, 0.6183, 0.3688], ["Ga", 0.9952, 0.2466, 0.328], ["Ga", 0.254, 0.0076, 0.3282], ["Ga", 0.9978, 0.749, 0.328], ["Ga", 0.2552, 0.503, 0.3272], ["Ga", 0.4963, 0.2487, 0.3297], ["Ga", 0.7521, 0.0007, 0.3294], ["Ga", 0.5077, 0.7568, 0.3278], ["Ga", 0.7482, 0.4946, 0.3276], ["P", 0.125, 0.125, 0.2871], ["P", 0.375, 0.375, 0.2871], ["P", 0.125, 0.625, 0.2871], ["P", 0.375, 0.875, 0.2871], ["P", 0.625, 0.125, 0.2871], ["P", 0.875, 0.375, 0.2871], ["P", 0.625, 0.625, 0.2871], ["P", 0.875, 0.875, 0.2871], ["Ga", 0.0, 0.0, 0.2461], ["Ga", 0.25, 0.25, 0.2461], ["Ga", 0.0, 0.5, 0.2461], ["Ga", 0.25, 0.75, 0.2461], ["Ga", 0.5, 0.0, 0.2461], ["Ga", 0.75, 0.25, 0.2461], ["Ga", 0.5, 0.5, 0.2461], ["Ga", 0.75, 0.75, 0.2461], ["P", 0.125, 0.375, 0.2051], ["P", 0.375, 0.125, 0.2051], ["P", 0.125, 0.875, 0.2051], ["P", 0.375, 0.625, 0.2051], ["P", 0.625, 0.375, 0.2051], ["P", 0.875, 0.125, 0.2051], ["P", 0.625, 0.875, 0.2051], ["P", 0.875, 0.625, 0.2051], ["Ga", 0.0, 0.25, 0.1641], ["Ga", 0.25, 0.0, 0.1641], ["Ga", 0.0, 0.75, 0.1641], ["Ga", 0.25, 0.5, 0.1641], ["Ga", 0.5, 0.25, 0.1641], ["Ga", 0.75, 0.0, 0.1641], ["Ga", 0.5, 0.75, 0.1641], ["Ga", 0.75, 0.5, 0.1641], ["P", 0.125, 0.125, 0.123], ["P", 0.375, 0.375, 0.123], ["P", 0.125, 0.625, 0.123], ["P", 0.375, 0.875, 0.123], ["P", 0.625, 0.125, 0.123], ["P", 0.875, 0.375, 0.123], ["P", 0.625, 0.625, 0.123], ["P", 0.875, 0.875, 0.123], ["Ga", 0.9992, 0.9998, 0.0842], ["Ga", 0.2511, 0.2489, 0.0827], ["Ga", 0.0027, 0.4971, 0.0813], ["Ga", 0.2514, 0.7484, 0.0808], ["Ga", 0.4985, 0.0023, 0.0821], ["Ga", 0.7474, 0.251, 0.0797], ["Ga", 0.4986, 0.5026, 0.0791], ["Ga", 0.7513, 0.7462, 0.0832], ["P", 0.1317, 0.3746, 0.041], ["P", 0.365, 0.1208, 0.0407], ["P", 0.122, 0.8774, 0.0427], ["P", 0.3845, 0.6402, 0.036], ["P", 0.6117, 0.3687, 0.0343], ["P", 0.8799, 0.1224, 0.0438], ["P", 0.6328, 0.8785, 0.0457], ["P", 0.8714, 0.6174, 0.039], ["Ga", 0.0185, 0.2284, 0.0032], ["Ga", 0.2193, 0.0182, 0.9979], ["Ga", 0.965, 0.7849, 0.0082], ["Ga", 0.2628, 0.4968, 0.002], ["Ga", 0.4686, 0.2445, 0.993], ["Ga", 0.7689, 0.9876, 0.0028], ["Ga", 0.5163, 0.7853, 0.9957], ["Ga", 0.7226, 0.518, 0.9987], ["O", 0.7873, 0.3122, 0.4568], ["O", 0.5059, 0.4549, 0.6773], ["B", 0.3349, 0.7657, 0.7703], ["B", 0.3865, 0.7046, 0.902], ["O", 0.3991, 0.6325, 0.8683], ["B", 0.9081, 0.9266, 0.686], ["O", 0.9715, 0.4157, 0.9206], ["O", 0.4057, 0.8596, 0.7559], ["B", 0.0047, 0.2156, 0.5321], ["O", 0.5134, 0.4937, 0.7817], ["B", 0.8942, 0.8941, 0.7602], ["O", 0.8589, 0.6282, 0.7276], ["O", 0.8118, 0.9197, 0.609], ["O", 0.7917, 0.7023, 0.6149], ["O", 0.2635, 0.7068, 0.7431], ["O", 0.7162, 0.4036, 0.57], ["B", 0.506, 0.9122, 0.7731], ["B", 0.8914, 0.29, 0.4754], ["O", 0.2455, 0.4561, 0.9112], ["B", 0.9675, 0.531, 0.902], ["O", 0.9665, 0.8198, 0.5117], ["O", 0.9486, 0.9286, 0.7247], ["O", 0.0974, 0.6454, 0.5002], ["B", 0.0589, 0.9046, 0.8862], ["B", 0.9664, 0.5989, 0.7075], ["O", 0.8851, 0.3614, 0.6343], ["O", 0.9609, 0.8688, 0.7942], ["O", 0.4197, 0.7879, 0.4956], ["B", 0.9209, 0.8519, 0.4731], ["B", 0.0189, 0.715, 0.5234], ["Ti", 0.0651, 0.2127, 0.7575], ["O", 0.0938, 0.1737, 0.5085], ["O", 0.96, 0.5221, 0.6746], ["O", 0.8925, 0.3162, 0.9793], ["O", 0.5419, 0.3761, 0.6119], ["B", 0.886, 0.4225, 0.6703], ["B", 0.2863, 0.0568, 0.6147], ["O", 0.1122, 0.0065, 0.8701], ["B", 0.7095, 0.8617, 0.7973], ["O", 0.2079, 0.4954, 0.7505], ["O", 0.0004, 0.666, 0.5614], ["B", 0.3354, 0.3827, 0.9264], ["O", 0.276, 0.8966, 0.9641], ["B", 0.349, 0.8141, 0.464], ["O", 0.2882, 0.7787, 0.9036], ["O", 0.407, 0.3513, 0.5069], ["O", 0.8051, 0.1366, 0.6068], ["O", 0.4346, 0.4592, 0.4471], ["O", 0.6236, 0.6455, 0.9757], ["Ti", 0.8609, 0.2817, 0.5883], ["O", 0.6444, 0.5955, 0.9049], ["O", 0.4134, 0.3639, 0.8243], ["B", 0.5549, 0.0348, 0.9617], ["O", 0.6192, 0.7253, 0.5135], ["O", 0.7757, 0.8435, 0.8313], ["O", 0.3286, 0.1543, 0.5144], ["O", 0.7678, 0.8901, 0.7613], ["B", 0.8052, 0.2698, 0.7201], ["O", 0.4651, 0.6872, 0.9336], ["O", 0.9615, 0.8505, 0.8668], ["O", 0.6331, 0.345, 0.8175], ["O", 0.1004, 0.8605, 0.9219], ["B", 0.4644, 0.9891, 0.6532], ["Ti", 0.2248, 0.4116, 0.7984], ["O", 0.3386, 0.4302, 0.6319], ["B", 0.8344, 0.031, 0.6268], ["B", 0.9373, 0.4089, 0.8029], ["Ti", 0.2031, 0.3676, 0.6075], ["O", 0.7198, 0.4127, 0.8782], ["O", 0.1408, 0.2771, 0.65], ["B", 0.8337, 0.8132, 0.6296], ["B", 0.1823, 0.6136, 0.7386], ["O", 0.1083, 0.4901, 0.587], ["O", 0.8913, 0.2549, 0.5177], ["O", 0.8915, 0.816, 0.6664], ["B", 0.5481, 0.806, 0.4914], ["O", 0.3775, 0.8839, 0.4311], ["B", 0.8326, 0.5727, 0.7631], ["B", 0.2871, 0.1521, 0.5524], ["O", 0.9284, 0.5182, 0.7832], ["O", 0.6342, 0.6288, 0.4362], ["O", 0.3224, 0.0322, 0.82], ["B", 0.1078, 0.2186, 0.4676], ["B", 0.4588, 0.4212, 0.6403], ["B", 0.6692, 0.6808, 0.616], ["O", 0.1236, 0.1305, 0.4347], ["Ti", 0.5539, 0.1268, 0.7197], ["O", 0.0769, 0.0966, 0.7901], ["O", 0.0145, 0.2305, 0.5735], ["O", 0.2455, 0.547, 0.8265], ["O", 0.1238, 0.1341, 0.9753], ["B", 0.2872, 0.2098, 0.7286], ["O", 0.9438, 0.9678, 0.4604], ["B", 0.17, 0.1668, 0.6652], ["B", 0.4628, 0.4462, 0.4858], ["O", 0.5438, 0.5154, 0.5082], ["B", 0.1637, 0.5412, 0.9264], ["O", 0.1685, 0.5796, 0.9647], ["O", 0.5365, 0.0304, 0.7619], ["B", 0.7923, 0.4869, 0.5472], ["B", 0.5831, 0.6388, 0.9361], ["B", 0.7348, 0.3753, 0.8409], ["B", 0.75, 0.518, 0.9031], ["B", 0.5265, 0.4023, 0.8099], ["O", 0.8498, 0.3518, 0.8237], ["B", 0.3265, 0.6423, 0.8353], ["O", 0.2683, 0.0469, 0.5743], ["O", 0.5287, 0.9115, 0.9598], ["O", 0.8643, 0.7629, 0.4522], ["O", 0.9109, 0.223, 0.7363], ["O", 0.5973, 0.8929, 0.4688], ["B", 0.4882, 0.766, 0.6544], ["B", 0.9022, 0.855, 0.8315], ["B", 0.3541, 0.3151, 0.8587], ["O", 0.34, 0.739, 0.8102], ["B", 0.5076, 0.5716, 0.6918], ["O", 0.2401, 0.2762, 0.8468], ["B", 0.6228, 0.4523, 0.5945], ["O", 0.6004, 0.133, 0.4342], ["Ti", 0.1971, 0.0997, 0.8351], ["O", 0.5974, 0.7679, 0.6338], ["O", 0.8601, 0.5797, 0.8898], ["O", 0.717, 0.5655, 0.7786], ["B", 0.326, 0.2661, 0.4943], ["O", 0.1241, 0.5932, 0.431], ["O", 0.446, 0.6626, 0.6721], ["O", 0.2356, 0.7541, 0.4565], ["O", 0.7538, 0.5629, 0.5197], ["O", 0.9119, 0.4666, 0.5595], ["O", 0.8852, 0.0346, 0.6651], ["O", 0.2672, 0.2622, 0.573], ["O", 0.6177, 0.5751, 0.6016], ["O", 0.2357, 0.2841, 0.4648], ["O", 0.2482, 0.2624, 0.7634], ["O", 0.3635, 0.3768, 0.9668], ["O", 0.0525, 0.3505, 0.7972], ["O", 0.0783, 0.5877, 0.8993], ["B", 0.6044, 0.5536, 0.7609], ["O", 0.5615, 0.0301, 0.6757], ["O", 0.4224, 0.8713, 0.6558], ["O", 0.8656, 0.8734, 0.9786], ["B", 0.2237, 0.8495, 0.9316], ["O", 0.0755, 0.6431, 0.7196], ["O", 0.467, 0.1249, 0.9549], ["B", 0.8826, 0.3912, 0.9485], ["O", 0.4038, 0.0687, 0.629], ["O", 0.4012, 0.2033, 0.7144], ["B", 0.0111, 0.5446, 0.5691], ["O", 0.1933, 0.0652, 0.6429], ["O", 0.669, 0.079, 0.9715], ["O", 0.5779, 0.6018, 0.7243], ["O", 0.3995, 0.32, 0.8965], ["B", 0.149, 0.66, 0.4634], ["O", 0.6938, 0.2162, 0.7243], ["O", 0.8124, 0.3817, 0.7007], ["O", 0.1811, 0.1617, 0.7082], ["O", 0.0067, 0.3032, 0.4585], ["O", 0.5849, 0.8488, 0.7972], ["B", 0.6329, 0.6031, 0.509], ["O", 0.7753, 0.4648, 0.946]]}, "definitions": "The barrier for holes is the channel's valence edge less the insulator's, and that for electrons is the insulator's conduction edge less the channel's. By our own rule, the glass's valence edge passes over one filled level for every 20 anions, which in oxides usually puts it 0.2 to 0.7 eV under the highest, and with nitrogen can put it further. Its conduction edge passes over up to as many empty levels that are spread over fewer than ten atoms.", "run_times": ["r²SCAN and HSE06 on the channel's crystal in our DFT code (8 atoms): 15 s on 16 vCPUs (AMD EPYC).", "melt, quench and vibrations of the glass with PET-MAD, 6 runs (130 atoms): 2,050 to 2,421 s each on 4 vCPUs (Intel Xeon).", "r²SCAN relaxation of the glass in our DFT code, 6 runs (130 atoms): 234 to 874 s each on 16 vCPUs (AMD EPYC).", "levels of the glass in our DFT code, once with HSE06 and twice with dielectric-dependent PBE0, 6 runs (130 atoms): 256 to 439 s each on 16 vCPUs (AMD EPYC).", "melt and quench of the insulator on the channel with PET-MAD, 10 runs (248 atoms): 749 to 1,585 s each on 16 vCPUs (AMD EPYC, Intel Xeon).", "r²SCAN relaxation of the stack in our DFT code, 10 runs (248 atoms): 198 to 351 s each on 16 vCPUs (AMD EPYC, Intel Xeon)."]}